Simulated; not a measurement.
{"formula": "Ca2Ag4In3", "space_group": "P-3m1", "property": "plasma frequency and Fermi velocity", "method": {"name": "r²SCAN", "program": "The DFT code and BoltzTraP2 26.3.1", "known_error": "In our tests on 28 metals, its plasma frequencies missed the measured ones by 13% in the median and were mostly too high, most of all in the magnets Fe and FeSn, at 1.7 and 2.6 times the measured."}, "notes": ["BoltzTraP2 interpolated the bands from 870 irreducible k-points. The sums over the Fermi surface are at 300 K, without spin–orbit coupling. The plasma frequency is Drude's, unscreened. All electrons are taken to have one mean free path λ, which isn't calculated. Correlations that make electrons heavier are left out."], "structure": {"cell": {"a": 4.943, "c": 9.38}, "sites": [["Ca", "2d", "1/3", "2/3", 0.222], ["Ag", "2c", 0, 0, 0.3505], ["Ag", "2d", "1/3", "2/3", 0.9064], ["In", "1a", 0, 0, 0], ["In", "2d", "1/3", "2/3", 0.5869]], "relaxed_in": "r²SCAN", "starting_structure": "a calculated one from the Alexandria database"}, "values": {"plasma_frequency_eV": 5.04, "rms_fermi_velocity_1e5_m_per_s": 7.66, "resistivity_times_mean_free_path_1e-16_ohm_m2": 15.7, "lowest_plasma_frequency_eV": 3.85, "highest_plasma_frequency_eV": 5.53, "resistivity_times_mean_free_path_along_best_axis_1e-16_ohm_m2": 13.2, "resistivity_times_mean_free_path_along_worst_axis_1e-16_ohm_m2": 25.4}, "ground_state": {"method": "r²SCAN", "program": "dft", "energy_above_hull_meV_per_atom": 72, "magnetic_order": "none"}, "notes_on_the_results": {"notes": ["The plasma frequency is 5.53 eV in the ab plane and 3.85 along c, with a root mean square of 5.04. On their own k-mesh, these sums have 0.36 states per eV and atom at the Fermi level.", "The resistivity times λ is 13.2 × 10⁻¹⁶ Ω m² in the ab plane and 25.4 along c, with a harmonic mean of 15.7."]}, "run_times": {"this_property": ["r²SCAN single point with band energies (9 atoms, 243 k-points, bands at 54 k-points): 29 s on 4 vCPUs (Intel Xeon).", "r²SCAN single point with band energies, 6 runs (9 atoms, 243 k-points): from 6 s (bands at 352 k-points) to 28 s (bands at 870 k-points) on 16 vCPUs, summing to 86 s.", "BoltzTraP2, band interpolation and Boltzmann transport, 4 runs (9 atoms, 6 bands): from 13 s (126 irreducible k-points) to 17 s (870 irreducible k-points) on 4 vCPUs (AMD EPYC), summing to 59 s.", "Together these used 29 vCPU-minutes."]}}